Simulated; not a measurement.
{"material": "amorphous SiO₂/largely crystalline HfO₂ with an oxide layer of P, at 3.6×10¹⁴ cations/cm²", "family": "thinner and thicker dipole layers between amorphous silica and largely crystalline hafnia", "design": {"dopant": "P", "codopant": null, "share": 50, "cations": 4}, "added_cations_1e14_per_cm2": {"P": 3.63}, "method": "Learned potentials made this structure. NEP89 quenched the two films, and PET-MAD relaxed them, and then, with every mass set to 25 u, melted the middle of the stack at 5000 K, held it at 3200 K for 4.5 ps, cooled it to 1400 K in 9 ps and then to 100 K, and relaxed it. r²SCAN at 500 eV (PAW, Γ point, dipole correction) then relaxed it for up to 12 steps, towards 0.12 eV/Å. Atoms tagged 0 stayed where the potentials put them, and those tagged 2 moved as one body. The undoped stacks' and crystalline oxides' values were calculated beforehand in the DFT code, with the same PAW files. A threshold shift is the vacuum step of a blank, which is the same stack with a layer of HfO₂, less this stack's. In trials with P alone, at eight cations a cell, no chain of bonds joined the silica to the hafnia in 3 of 16 cells. The shift of such a cell is that of two separate faces with the oxide between them, and not of a bonded gate stack. The blank's layer has as many cations as this one. What HSE06 adds to the blank is taken from a blank with eight. No cell was tested for whether bonds still join the silica to the hafnia.", "check_against_measurements": "At this dose the method failed its check. With La, Al and Y, mean shifts from the blank were 0.165 V off, where predicting no shift gives 0.166, though the three came out in the measured order. From the stack with no layer, which wasn't the check's zero, they were 0.05 V off. The measured values were interpolated or scaled from other doses, and the other elements and quantities are unchecked at this one. No measured shift was compared for P.", "limits": "There is no silicon channel, gate metal or fixed charge, and the layer was put at the interface by hand. The potentials have no explicit long-range electrostatics. PET-MAD's energies favour large dipoles more than r²SCAN's do, so it probably exaggerates differences between layers. The slab's free faces can set its gap. The melt's height is fixed by an assumed volume for each oxide, which the added thickness mostly repeats.", "note": "This is one small glass. Its step scatters from glass to glass by 0.6 to 1.2 V, depending on the layer, so only the mean of many is a prediction. A state's shares are as the DFT code divides it among the atoms, and another division would give other shares.", "zero_of_the_shifts": "The blank only adds HfO₂ to HfO₂, which should shift nothing, yet its vacuum step lies 0.21 ± 0.05 V from that of the stack with no layer, for an unknown cause. So the zero of these shifts is unsure by about that much, and those from the blank were mostly more negative than the measured ones.", "threshold_shift_of_all_cells_V": {"mean": -0.43, "standard_error": 0.091, "cells": 123, "mean_from_the_stack_with_no_layer": -0.207}, "r2SCAN": {"vacuum_step_hafnia_less_silica_eV": -0.468, "slab_gap_eV": 3.757, "highest_filled_state_shares": {"O": 0.95, "Si": 0.0, "Hf": 0.05, "P": 0.0}, "lowest_empty_state_shares": {"O": 0.4, "Si": 0.01, "Hf": 0.58, "P": 0.01}, "threshold_shift_V": -0.846, "largest_force_left_eV_per_angstrom": 0.085, "dopants": {"P": {"effective_coordination_number": 3.95, "oxygen_bond_angstrom": 1.538, "share_of_its_oxygens_on_Si": 0.44, "share_of_its_oxygens_on_Hf": 0.5}}, "Si_O_Si_bridges": 42, "oxygens_on_one_Si": 12, "O_O_bonds": 0}, "structure_from_the_learned_potentials": {"cell_angstrom": [10.5, 10.5, 28.0], "elements": "O Si O Si O O O Si Si Si Si O O O O O O O Si O O O O O O O O Si Si O O O Si Si Si Si O O O O O Si O Si Si O O Si O O O Si Si Si O O Si O O O O O O O O O O Si Si O O Si O O O O Hf O Hf O Hf O O O O O O O Hf O O O O Hf O Hf Hf Hf Hf Hf O O O O O O O O Hf Hf O O O O O O O O Hf Hf O O Hf O Hf O O Hf O Hf O Hf O O Hf O Hf O Hf Hf O Hf O O O P P P O O O O O O O P O O", "tags": "11100011011101111000110011011101001011001111000111100000000100000100000112211211111112122112122122112222121111211122211212222222211211212212112211111111111111", "positions_angstrom": [[6.723, 4.104, 12.046], [1.93, 2.966, 10.86], [6.739, 2.392, 9.918], [8.991, 2.382, 6.217], [5.299, 9.043, 7.116], [9.316, 6.219, 5.131], [2.227, 3.491, 12.355], [6.214, 1.204, 13.916], [4.609, 7.704, 7.699], [1.766, 7.162, 12.209], [7.045, 2.643, 11.493], [1.701, 10.182, 9.672], [9.418, 9.768, 7.478], [9.418, 3.48, 9.539], [6.872, 5.598, 9.424], [2.093, 7.949, 10.844], [4.252, 5.182, 9.474], [3.86, 3.095, 8.004], [1.38, 1.75, 6.576], [6.755, 5.609, 5.123], [2.81, 5.985, 12.454], [4.912, 7.612, 9.289], [10.026, 8.776, 5.13], [5.055, 3.831, 5.864], [8.662, 2.332, 11.713], [8.974, 1.026, 9.667], [8.08, 2.36, 7.57], [5.443, 6.188, 9.92], [9.462, 5.897, 11.649], [0.175, 6.906, 12.13], [10.437, 7.407, 7.328], [7.678, 0.926, 14.508], [5.292, 5.45, 5.797], [2.692, 6.386, 6.148], [2.651, 0.856, 9.219], [8.342, 5.941, 8.756], [5.502, 6.328, 11.539], [9.431, 5.862, 10.013], [0.071, 2.704, 6.489], [8.96, 0.892, 5.512], [1.985, 4.075, 9.673], [2.595, 4.68, 13.391], [9.802, 4.643, 12.63], [1.01, 9.123, 10.564], [9.948, 10.167, 5.98], [8.339, 5.241, 7.316], [8.464, 3.611, 5.298], [7.584, 1.506, 8.832], [6.256, 1.518, 12.334], [1.971, 0.233, 13.997], [3.006, 1.819, 10.47], [4.161, 2.634, 6.482], [5.199, 0.071, 7.631], [8.218, 5.172, 5.697], [0.951, 0.298, 5.977], [2.693, 2.35, 5.81], [10.4, 7.28, 5.698], [2.547, 5.174, 7.241], [3.906, 0.121, 8.609], [10.208, 8.631, 9.794], [8.208, 7.57, 8.597], [5.4, 6.366, 7.164], [3.919, 6.022, 5.113], [6.625, 0.3, 8.338], [1.715, 1.569, 8.139], [0.505, 2.107, 10.926], [4.995, 1.237, 6.505], [9.597, 8.398, 8.328], [3.162, 4.442, 8.568], [3.12, 7.67, 7.042], [1.366, 6.71, 5.296], [6.634, 5.676, 12.517], [5.221, 6.114, 19.273], [1.707, 9.639, 22.882], [1.708, 6.141, 22.887], [5.051, 0.154, 14.229], [4.29, 4.266, 18.736], [1.706, 2.638, 22.883], [9.209, 8.312, 15.578], [0.192, 5.844, 19.174], [4.195, 1.128, 18.796], [5.204, 4.224, 16.415], [8.631, 2.366, 17.515], [2.757, 0.484, 17.488], [0.042, 4.774, 16.837], [4.112, 4.391, 20.873], [0.025, 2.58, 14.758], [9.362, 4.397, 20.872], [2.858, 7.89, 22.458], [4.802, 9.676, 19.31], [0.223, 9.941, 19.167], [9.366, 7.889, 20.873], [3.09, 5.631, 17.808], [2.855, 0.889, 22.455], [6.633, 0.892, 21.07], [1.242, 6.251, 17.606], [0.272, 9.639, 21.353], [5.523, 6.141, 21.357], [4.252, 7.798, 18.791], [10.124, 4.485, 14.611], [9.359, 0.896, 20.87], [1.387, 4.391, 21.068], [9.398, 9.643, 22.821], [9.396, 2.644, 22.823], [8.263, 3.721, 15.234], [9.4, 6.141, 22.829], [7.809, 5.112, 17.754], [3.041, 2.79, 18.801], [1.306, 9.565, 17.472], [9.438, 4.256, 18.524], [6.637, 4.392, 21.067], [3.606, 2.33, 15.74], [10.355, 2.542, 19.251], [6.342, 5.768, 14.096], [4.108, 0.89, 20.873], [6.959, 6.14, 22.886], [4.149, 9.642, 22.831], [2.586, 9.049, 15.918], [9.066, 1.716, 15.677], [8.104, 0.891, 22.455], [2.274, 8.031, 18.401], [4.149, 6.138, 22.826], [8.108, 7.89, 22.457], [1.392, 7.89, 21.067], [2.855, 4.388, 22.457], [6.956, 2.643, 22.884], [6.639, 7.889, 21.069], [5.519, 2.642, 21.357], [6.958, 9.64, 22.883], [9.293, 0.826, 18.755], [5.453, 0.165, 16.928], [5.52, 9.64, 21.358], [7.495, 10.172, 18.348], [8.028, 6.46, 12.169], [0.27, 2.641, 21.354], [10.023, 0.18, 16.767], [8.107, 4.391, 22.456], [1.384, 0.89, 21.066], [3.522, 0.175, 15.515], [0.272, 6.142, 21.357], [5.542, 2.617, 19.153], [7.2, 5.186, 15.865], [4.114, 7.896, 20.876], [4.146, 2.64, 22.825], [0.638, 9.852, 12.013], [6.547, 9.592, 17.276], [4.594, 3.367, 15.27], [1.121, 9.602, 13.474], [0.134, 7.878, 16.831], [7.507, 9.207, 16.087], [10.32, 9.35, 14.261], [1.932, 8.269, 13.43], [8.802, 6.426, 15.226], [1.532, 5.095, 14.503], [5.796, 2.681, 14.6], [9.553, 2.322, 10.416], [3.976, 4.282, 14.181], [5.843, 8.235, 17.51]]}, "structure_after_r2SCAN": {"cell_angstrom": [10.5, 10.5, 28.0], "elements": "O Si O Si O O O Si Si Si Si O O O O O O O Si O O O O O O O O Si Si O O O Si Si Si Si O O O O O Si O Si Si O O Si O O O Si Si Si O O Si O O O O O O O O O O Si Si O O Si O O O O Hf O Hf O Hf O O O O O O O Hf O O O O Hf O Hf Hf Hf Hf Hf O O O O O O O O Hf Hf O O O O O O O O Hf Hf O O Hf O Hf O O Hf O Hf O Hf O O Hf O Hf O Hf Hf O Hf O O O P P P O O O O O O O P O O", "tags": "11100011011101111000110011011101001011001111000111100000000100000100000112211211111112122112122122112222121111211122211212222222211211212212112211111111111111", "positions_angstrom": [[6.608, 3.999, 12.006], [1.85, 2.897, 10.834], [6.693, 2.397, 9.856], [8.991, 2.382, 6.217], [5.299, 9.043, 7.116], [9.316, 6.219, 5.131], [2.074, 3.386, 12.345], [5.965, 0.928, 13.712], [4.609, 7.704, 7.699], [1.699, 7.004, 12.192], [6.933, 2.545, 11.451], [1.73, 10.037, 9.567], [9.418, 9.768, 7.478], [9.33, 3.453, 9.609], [6.861, 5.605, 9.414], [2.05, 7.788, 10.824], [4.237, 5.192, 9.464], [3.86, 3.095, 8.004], [1.38, 1.75, 6.576], [6.755, 5.609, 5.123], [2.728, 5.84, 12.535], [4.908, 7.618, 9.287], [10.026, 8.776, 5.13], [5.055, 3.831, 5.864], [8.546, 2.201, 11.715], [8.93, 0.991, 9.645], [8.08, 2.36, 7.57], [5.434, 6.188, 9.909], [9.397, 5.759, 11.629], [0.113, 6.747, 12.126], [10.437, 7.407, 7.328], [7.409, 0.563, 14.316], [5.292, 5.45, 5.797], [2.692, 6.386, 6.148], [2.618, 0.794, 9.207], [8.342, 5.941, 8.756], [5.459, 6.294, 11.523], [9.419, 5.828, 9.995], [0.071, 2.704, 6.489], [8.96, 0.892, 5.512], [1.983, 4.027, 9.668], [2.426, 4.523, 13.436], [9.725, 4.447, 12.512], [1.041, 9.018, 10.516], [9.948, 10.167, 5.98], [8.339, 5.241, 7.316], [8.464, 3.611, 5.298], [7.565, 1.506, 8.814], [6.094, 1.373, 12.163], [1.679, 0.0, 14.138], [2.918, 1.729, 10.486], [4.161, 2.634, 6.482], [5.199, 0.071, 7.631], [8.218, 5.172, 5.697], [0.951, 0.298, 5.977], [2.693, 2.35, 5.81], [10.4, 7.28, 5.698], [2.547, 5.174, 7.241], [3.906, 0.121, 8.609], [10.197, 8.585, 9.794], [8.208, 7.57, 8.597], [5.4, 6.366, 7.164], [3.919, 6.022, 5.113], [6.625, 0.3, 8.338], [1.715, 1.569, 8.139], [0.429, 2.026, 10.897], [4.995, 1.237, 6.505], [9.597, 8.398, 8.328], [3.162, 4.442, 8.568], [3.12, 7.67, 7.042], [1.366, 6.71, 5.296], [6.536, 5.564, 12.501], [4.903, 5.648, 19.054], [1.378, 9.156, 22.658], [1.38, 5.658, 22.663], [4.771, -0.098, 13.954], [3.998, 3.813, 18.518], [1.377, 2.156, 22.659], [8.999, 7.996, 15.355], [-0.073, 5.393, 18.951], [3.861, 0.691, 18.613], [5.065, 3.853, 16.352], [8.349, 1.899, 17.299], [2.426, 0.103, 17.297], [-0.228, 4.303, 16.66], [3.784, 3.908, 20.649], [-0.202, 2.217, 14.581], [9.033, 3.914, 20.648], [2.529, 7.407, 22.234], [4.491, 9.202, 19.069], [-0.058, 9.475, 18.928], [9.037, 7.406, 20.65], [2.8, 5.162, 17.56], [2.526, 0.406, 22.232], [6.304, 0.409, 20.846], [0.971, 5.81, 17.368], [-0.057, 9.156, 21.129], [5.194, 5.658, 21.134], [3.947, 7.333, 18.554], [9.929, 4.121, 14.51], [9.03, 0.413, 20.646], [1.058, 3.908, 20.844], [9.07, 9.16, 22.597], [9.068, 2.161, 22.599], [8.04, 3.381, 15.061], [9.071, 5.658, 22.605], [7.582, 4.699, 17.644], [2.732, 2.35, 18.653], [1.074, 9.106, 17.277], [9.187, 3.801, 18.362], [6.308, 3.909, 20.843], [3.483, 1.957, 15.724], [10.062, 2.049, 19.033], [6.152, 5.596, 14.053], [3.78, 0.408, 20.649], [6.631, 5.658, 22.662], [3.821, 9.159, 22.607], [2.585, 8.575, 15.862], [8.82, 1.328, 15.467], [7.775, 0.408, 22.231], [1.953, 7.563, 18.239], [3.821, 5.656, 22.602], [7.78, 7.407, 22.233], [1.063, 7.407, 20.843], [2.526, 3.906, 22.233], [6.627, 2.16, 22.66], [6.311, 7.406, 20.845], [5.19, 2.159, 21.133], [6.629, 9.157, 22.66], [9.001, 0.344, 18.53], [5.194, -0.336, 16.692], [5.191, 9.157, 21.134], [7.212, 9.681, 18.132], [7.967, 6.31, 12.184], [-0.059, 2.158, 21.13], [9.702, -0.33, 16.505], [7.778, 3.908, 22.232], [1.055, 0.407, 20.842], [3.387, -0.247, 15.419], [-0.057, 5.659, 21.133], [5.235, 2.14, 18.914], [7.03, 4.868, 15.762], [3.786, 7.414, 20.652], [3.817, 2.158, 22.601], [0.676, 9.791, 11.931], [6.281, 9.091, 17.058], [4.416, 3.02, 15.217], [0.943, 9.41, 13.414], [-0.029, 7.468, 16.512], [7.225, 8.742, 15.854], [10.068, 9.05, 13.997], [1.831, 8.136, 13.382], [8.635, 6.071, 15.112], [1.314, 4.903, 14.518], [5.581, 2.393, 14.441], [9.47, 2.264, 10.443], [3.751, 4.011, 14.232], [5.593, 7.735, 17.301]]}, "run_times": ["melt and quench of 2 cells with the learned potential PET-MAD, 64 runs (158 atoms): 2,179 to 6,415 s each on 4 vCPUs (AMD EPYC, Intel Xeon).", "r²SCAN relaxation, 128 runs (158 atoms): 103 to 735 s each on 16 vCPUs (AMD EPYC, Intel Xeon).", "HSE06 single point, 4 runs (158 atoms): 361 to 470 s each on 16 vCPUs (AMD EPYC)."]}